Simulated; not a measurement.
{"formula": "Sr2SnAs2", "space_group": "P4/mbm", "property": "Bader charges", "method": {"name": "r²SCAN+rVV10, with Bader's analysis of the density", "program": "our DFT code", "known_error": "In our tests on over 100 crystals, our DFT code's and VASP's mean charges of an element differed by 0.01 e in the median, and by about 0.3 e at most, in perchlorates, where our DFT code's match a calculation with all the electrons."}, "notes": ["A Bader charge is not an oxidation state: in a salt it's usually smaller, and in an alloy it also counts how the atoms share the space.", "Our own script averages the atoms' charges, and gives any maximum of the density on a bond between two like atoms of a non-metal or metalloid to those atoms.", "Electrons between the atoms, as in an electride, count as an atom's unless the density has a maximum there.", "The values leave out spin–orbit coupling."], "structure": {"cell": {"a": 7.833, "c": 4.471}, "sites": [["Sr", "4g", 0.1778, 0.6778, 0], ["Sn", "2b", 0, 0, 0.5], ["As", "4h", 0.3811, 0.8811, 0.5]], "relaxed_in": "r²SCAN+rVV10", "starting_structure": "a calculated one from the Alexandria database"}, "values": {"mean_charges_e": {"Sr": 1.38, "Sn": -0.41, "As": -1.17}, "mean_basin_volumes_Å3": {"Sr": 19.6, "Sn": 35.7, "As": 31.1}}, "ground_state": {"method": "r²SCAN+rVV10", "program": "our DFT code", "energy_above_hull_meV_per_atom": 133, "magnetic_order": "none"}, "run_times": {"this_property": ["Our DFT code, r²SCAN+rVV10 single point with Bader charges (10 atoms, 350 k-points): 49 s on 4 vCPUs (Intel Xeon)."]}}